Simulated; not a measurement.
{"formula": "SrSnO3", "space_group": "Pnma", "property": "core-level shift in X-ray photoemission", "of": {"line": "O 1s", "reference": "IrO₂, in space group 136"}, "method": {"name": "r²SCAN without spin–orbit coupling, with a core electron taken out of one atom in a supercell of 80 atoms, and the valence electrons relaxed (ΔSCF). Our own script subtracts the reference crystal's result", "program": "VASP 6.6.1, with our DFT code and pydefect 0.10.1 for a charged supercell's images", "known_error": "In our tests on 16 lines of oxides with a gap, 11 shifts were 0.4 to 1.5 eV above the measured ones, by 1.1 on average, and the others, which were Ti's and those of the narrow-gap Bi₂O₂Se, were up to 0.8 below them."}, "notes": ["The hole leaves the supercell charged. The screening part includes a correction of +0.51 eV for its periodic images, with the electrons' permittivity of 4.0 that our DFT code gives in r²SCAN.", "Counted from the valence band's top, as the known error's measurements of such crystals are too, a shift tells as much of that top as of the atom's charge. Counted from the Fermi level, as most spectra are, the line would lie higher by up to that top's real distance from the conduction band. The top is r²SCAN's, whose error differs between kinds of state, so a small shift between two crystals with unlike tops may be the functional's.", "The sites of O are numbered as the structure lists them, and a value without a site is the mean over its atoms.", "A positive shift is a higher binding energy than the reference's. The initial-state part is from the level's depth in the ground state, and the screening part is positive where the hole is screened less well than in the reference. Satellites, vibrations and surfaces are left out.", "The level's depth is from the crystal's own cell, and the screening part from two runs of the supercell with the same settings, with the hole and without. There the hole's atom is a species of its own, and the others may have softer PAW files.", "The reference was calculated at its measured structure.", "The remaining notes are on the crystal's structure and ground state.", "The gap in r²SCAN is typically 20 to 30% too narrow, by our tests."], "values": {"binding_energy_from_the_valence_band_top_eV": 527.91, "binding_energy_shift_eV": -2.09, "initial_state_part_eV": -3.76, "screening_part_eV": 1.66, "binding_energy_from_the_valence_band_top_by_site_eV": {"O1": 527.91, "O2": 527.91}, "binding_energy_shift_by_site_eV": {"O1": -2.09, "O2": -2.09}, "initial_state_part_by_site_eV": {"O1": -3.76, "O2": -3.75}, "screening_part_by_site_eV": {"O1": 1.67, "O2": 1.66}, "counted_from": "the valence band's top", "reference_counted_from": "the Fermi level"}, "structure": {"cell": {"a": 5.73, "b": 8.087, "c": 5.721}, "sites": [["Sr", "4c", 0.0268, 0.25, 0.4944], ["Sn", "4a", 0, 0, 0], ["O", "4c", 0.4865, 0.25, 0.5673], ["O", "8d", 0.2178, 0.5354, 0.7174]], "relaxed_in": "r²SCAN", "starting_structure": "a measured one from the Crystallography Open Database"}, "ground_state": {"method": "r²SCAN", "program": "our DFT code", "energy_above_hull_meV_per_atom": 0, "magnetic_order": "none"}, "run_times": {"this_property": ["Our DFT code, r²SCAN DFPT permittivity and Born charges with their ground state (20 atoms, 72 k-points, further k-points of its own for the field's response): 18 s on 16 vCPUs (AMD EPYC).", "pydefect, image-charge correction: 1 s on 4 vCPUs (Intel Xeon).", "Its runs, timed or not, include those on its reference."]}}